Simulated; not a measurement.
{"formula": "C8H14O2N2", "space_group": "P-1", "property": "refractive index and optical absorption", "method": {"name": "r²SCAN+rVV10 by independent particles, moved to HSE06's gap, without excitons, local fields, phonons or spin–orbit coupling", "program": "dft", "known_error": "In our tests on three crystals of molecules or rare-gas atoms the refractive index was 6 to 9% too high, partly because their relaxed cells are denser than the measured ones."}, "notes": ["Local fields, which are strong in a molecule or a molecular ion, would lower the index most along its bonds, and can halve the birefringence, though they hardly changed a carbonate's.", "The onsets rest on HSE06's gap, which is too narrow in such crystals, and leave out excitons, which lower a real edge and so take back much of that error, or reverse it. In our two tests, that gap lay 0.3 and 0.4 eV above the measured edge of absorption.", "Coordinates of k are in the reciprocal axes of the conventional cell.", "The remaining notes are on the crystal's structure and ground state.", "In a crystal of molecules, the gap in r²SCAN+rVV10 was typically 35 to 45% narrower than by G₀W₀ in our tests."], "structure": {"cell": {"a": 5.427, "b": 5.657, "c": 7.88, "alpha": 93.69, "beta": 107.52, "gamma": 113.83}, "sites": [["C", "2i", 0.0298, 0.161, 0.2556], ["C", "2i", 0.0791, 0.6478, 0.6873], ["C", "2i", 0.1721, 0.6252, 0.3937], ["C", "2i", 0.3028, 0.6286, 0.8521], ["H", "2i", 0.1111, 0.2184, 0.1466], ["H", "2i", 0.1476, 1.0385, 0.7931], ["H", "2i", 0.2015, 0.1592, 0.3706], ["H", "2i", 0.213, 0.5668, 0.9571], ["H", "2i", 0.3797, 0.4912, 0.8112], ["H", "2i", 0.3878, 0.9369, 0.6059], ["H", "2i", 0.4872, 0.8235, 0.9088], ["O", "2i", 0.3232, 0.7288, 0.303], ["N", "2i", 0.2181, 0.7494, 0.5575]], "relaxed_in": "r²SCAN+rVV10", "starting_structure": "a measured one from the Crystallography Open Database"}, "values": {"refractive_index_at_long_wavelengths": 1.61, "electronic_permittivity": 2.61, "refractive_index_at_589_nm": 1.63, "refractive_index_at_589_nm_by_polarisation": {"at 39° from b": 1.53, "at 52° from b": 1.62, "at 15° from c": 1.73}, "birefringence_at_long_wavelengths": 0.192, "birefringence_at_589_nm": 0.206, "abbe_number": 57, "onset_of_direct_absorption_at_1_per_μm_eV": 6.54, "onset_above_band_gap_eV": 0.31, "onset_of_direct_absorption_at_10_per_μm_eV": 6.77, "direct_absorption_at_589_nm_per_μm": 0, "efficiency_of_an_ideal_solar_cell_0.5_μm_thick_by_direct_absorption_percent": 0.0}, "ground_state": {"method": "r²SCAN+rVV10", "program": "dft", "energy_above_hull_meV_per_atom": 93, "magnetic_order": "none"}, "notes_on_the_results": {"notes": ["Every transition is moved up by 1.27 eV, which makes the least direct gap 6.40 eV, as in HSE06. The band gap in HSE06 is 6.23 eV, and without phonons nothing is absorbed between the two.", "The transition across r²SCAN+rVV10's least direct gap, at a point near k = (0.48, 0.08, −0.14), is weak: its Kane energy 2|p|²/m is 0.05 eV, as a mean over polarisations. The first transition at that point whose mean Kane energy is 1 eV or more lies 0.72 eV higher.", "Some polarisation reaches 1 per μm at 6.47 eV, and at 6.74 eV all of them do, a spread of 0.28 eV. The first polarisation lies at 35° from a and the last at 48° from b, 87° apart.", "Up to 13 eV, the mean ε₂, smoothed by 0.1 eV, has peaks of 2.6 at 7.0 eV and 1.7 at 9.8 eV.", "The remaining notes are on the crystal's structure and ground state.", "Its volume ends 8% smaller than in the measured structure from which it began. The calculation leaves out thermal and zero-point expansion."]}, "run_times": {"this_property": ["HSE06 single point with band energies (26 atoms, 36 k-points, bands at 8 k-points): 28 s on 16 vCPUs (Intel Xeon).", "r²SCAN+rVV10 single point with independent-particle optics (26 atoms, 90 k-points, 90 bands, k·p interpolation between the k-points): 24 s on 16 vCPUs (Intel Xeon).", "r²SCAN+rVV10 single point with independent-particle optics (26 atoms, 90 k-points, 1 k-point for the optics, 40 empty bands): 7 s on 16 vCPUs (AMD EPYC).", "Together these used 16 vCPU-minutes."]}}